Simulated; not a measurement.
{"formula": "CaBi2RuO6", "space_group": "C2", "property": "band gap", "method": {"name": "HSE06, without phonons or spin–orbit coupling", "program": "dft", "known_error": "In our one test on a magnet of a 4d or 5d metal HSE06's gap was about 2 eV wider than the measured one, and in 44 magnetic insulators of 3d metals it missed by 0.7 eV on average."}, "notes": ["Whether the gap is direct is judged in the zone of the magnetic cell, which is twice as large as the crystal's primitive cell and folds its bands.", "HSE06 with spin–orbit coupling isn't set up here for magnets.", "Spin–orbit coupling, which is left out, may change this gap.", "The remaining notes are on the crystal's structure and ground state.", "The magnetic orders were compared without spin–orbit coupling, which is strong on Ru, and can change which is lowest.", "r²SCAN can choose the wrong magnetic order, or give one to a crystal that really has none."], "caution": "The crystal's structure or ground state is in some doubt; see the notes after the results.", "values": {"band_gap_eV": 1.73, "gap_type": "indirect, but nearly direct", "least_direct_gap_eV": 1.76, "band_gap_with_spin_orbit_eV": null}, "structure": {"cell": {"a": 9.793, "b": 5.651, "c": 6.013, "beta": 122.76}, "sites": [["Ca", "2a", 0, 0, 0], ["Bi", "4c", 0.2404, 0.0406, 0.6971], ["Ru", "2b", 0, 0.4852, 0.5], ["O", "4c", 0.0726, 0.7205, 0.3312], ["O", "4c", 0.082, 0.2517, 0.3394], ["O", "4c", 0.2183, 0.4445, 0.8124]], "relaxed_in": "r²SCAN", "starting_structure": "a calculated one from the Alexandria database"}, "ground_state": {"method": "r²SCAN", "program": "dft", "energy_above_hull_meV_per_atom": 70, "band_gap_eV": 0.81, "band_gap_with_spin_orbit_eV": 0.75, "magnetic_order": "antiferromagnetic"}, "notes_on_the_results": {"notes": ["The remaining notes are on the crystal's structure and ground state.", "The crystal's relaxation began in space group R3 with 10 atoms in the primitive cell, and didn't keep that symmetry."]}, "run_times": {"this_property": ["HSE06 single point with band energies (20 atoms, 30 k-points, bands at 10 k-points, spin-polarised): 1.8 min on 16 vCPUs (Intel Xeon)."]}}